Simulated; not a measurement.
{"series": "Core levels after a step on bare Pt(111): M(NMe₂)₄ dissociates at its bond to NMe₂", "what_changes": "the central atom M", "about": "These values are gathered from the members' own records, and the series may have further members that aren't given here. A pair of members is compared in the methods that have both. The methods disagree on it if two put it in opposite orders, each by more than any stated margin, and it's otherwise too close to tell if one is within that margin. Signs are counted likewise. A percentage is null where the mean size is within the margin. Agreement between methods doesn't show that they're right.", "quantities": [{"quantity": "N 1s binding energy from the Fermi level, in eV", "methods_and_checks": ["Plane-wave PAW DFT in VASP 6.6.1, as the difference of total energies with and without a core hole, corrected on a surface for the hole's periodic images. Each functional takes the same structure, which r²SCAN+rVV10 in our DFT code relaxed, mostly from a learned potential's proposal. Each element's binding energies are tied to one measured line, so the functionals' agreement on their size shows little, and it's their changes between members that test them. The runs have a frozen core, and on our test molecules r²SCAN's 2p shifts of Al, Si, P and S were on average 6 to 7% larger than all-electron PySCF's, by up to 0.6 eV, and some metals' were off by as large a share or more. A small shift whose initial- and final-state parts nearly cancel can be off by a larger one. A member with unlike atoms of an element gives the sort that its note names. Unless the quantity names an element, that atom can be of another element from one member to the next, as the one that binds comes first. Outside metals each face has its own zero, its vacuum level, so a change of binding energy between faces includes that of their potentials, and spectra wouldn't show it as it stands. Members can differ in their site and coverage, and their own records have the known errors."], "members": [{"member": "Hf", "note": "1s of N in C2H6N, bonded to 2 C, and to 2 Pt of the surface; its own record has a doubt; its sort is unchecked against measurements", "r²SCAN": 398.56, "RPBE": 398.64, "PBEsol": 398.82}, {"member": "Ti", "note": "1s of N in C2H6N, bonded to 2 C, and to 2 Pt of the surface; its own record has a doubt; its sort is unchecked against measurements", "r²SCAN": 398.47, "RPBE": 398.54, "PBEsol": 398.73}], "agreement": {"margin": 0.1, "all methods": {"on_each_member's_sign": {"agree": 2, "disagree": 0}, "on_each_pair's_order": {"agree": 0, "disagree": 0, "too_close_to_tell": 1}}, "RPBE against r²SCAN": {"on_each_member's_sign": {"agree": 2, "disagree": 0}, "on_each_pair's_order": {"agree": 0, "disagree": 0, "too_close_to_tell": 1}, "mean_difference": 0.075, "mean_absolute_difference_as_percent_of_the_mean_size": 0.0, "mean_absolute_difference_in_changes_between_members_as_percent_of_their_mean_size": null}, "PBEsol against r²SCAN": {"on_each_member's_sign": {"agree": 2, "disagree": 0}, "on_each_pair's_order": {"agree": 0, "disagree": 0, "too_close_to_tell": 1}, "mean_difference": 0.26, "mean_absolute_difference_as_percent_of_the_mean_size": 0.1, "mean_absolute_difference_in_changes_between_members_as_percent_of_their_mean_size": null}}}, {"quantity": "C 1s binding energy from the Fermi level, in eV", "methods_and_checks": ["Plane-wave PAW DFT in VASP 6.6.1, as the difference of total energies with and without a core hole, corrected on a surface for the hole's periodic images. Each functional takes the same structure, which r²SCAN+rVV10 in our DFT code relaxed, mostly from a learned potential's proposal. Each element's binding energies are tied to one measured line, so the functionals' agreement on their size shows little, and it's their changes between members that test them. The runs have a frozen core, and on our test molecules r²SCAN's 2p shifts of Al, Si, P and S were on average 6 to 7% larger than all-electron PySCF's, by up to 0.6 eV, and some metals' were off by as large a share or more. A small shift whose initial- and final-state parts nearly cancel can be off by a larger one. A member with unlike atoms of an element gives the sort that its note names. Unless the quantity names an element, that atom can be of another element from one member to the next, as the one that binds comes first. Outside metals each face has its own zero, its vacuum level, so a change of binding energy between faces includes that of their potentials, and spectra wouldn't show it as it stands. Members can differ in their site and coverage, and their own records have the known errors."], "members": [{"member": "Hf", "note": "1s of C in C2H6N, bonded to 3 H and N; its own record has a doubt; its sort is unchecked against measurements", "r²SCAN": 284.84, "RPBE": 284.85, "PBEsol": 284.82}, {"member": "Ti", "note": "1s of C in C2H6N, bonded to 3 H and N; its own record has a doubt; its sort is unchecked against measurements", "r²SCAN": 285.0, "RPBE": 285.0, "PBEsol": 284.97}], "agreement": {"margin": 0.1, "all methods": {"on_each_member's_sign": {"agree": 2, "disagree": 0}, "on_each_pair's_order": {"agree": 1, "disagree": 0}}, "RPBE against r²SCAN": {"on_each_member's_sign": {"agree": 2, "disagree": 0}, "on_each_pair's_order": {"agree": 1, "disagree": 0}, "mean_difference": 0.005, "mean_absolute_difference_as_percent_of_the_mean_size": 0.0, "mean_absolute_difference_in_changes_between_members_as_percent_of_their_mean_size": 6.3}, "PBEsol against r²SCAN": {"on_each_member's_sign": {"agree": 2, "disagree": 0}, "on_each_pair's_order": {"agree": 1, "disagree": 0}, "mean_difference": -0.025, "mean_absolute_difference_as_percent_of_the_mean_size": 0.0, "mean_absolute_difference_in_changes_between_members_as_percent_of_their_mean_size": 6.2}}}, {"quantity": "shift from the substrate's own line, of a surface atom that the species has changed, in eV", "methods_and_checks": ["Plane-wave PAW DFT in VASP 6.6.1, as the difference of total energies with and without a core hole, corrected on a surface for the hole's periodic images. Each functional takes the same structure, which r²SCAN+rVV10 in our DFT code relaxed, mostly from a learned potential's proposal. Each element's binding energies are tied to one measured line, so the functionals' agreement on their size shows little, and it's their changes between members that test them. The runs have a frozen core, and on our test molecules r²SCAN's 2p shifts of Al, Si, P and S were on average 6 to 7% larger than all-electron PySCF's, by up to 0.6 eV, and some metals' were off by as large a share or more. A small shift whose initial- and final-state parts nearly cancel can be off by a larger one. A member with unlike atoms of an element gives the sort that its note names. Unless the quantity names an element, that atom can be of another element from one member to the next, as the one that binds comes first. Outside metals each face has its own zero, its vacuum level, so a change of binding energy between faces includes that of their potentials, and spectra wouldn't show it as it stands. Members can differ in their site and coverage, and their own records have the known errors."], "members": [{"member": "Hf", "note": "4f7/2 of surface Pt bonded to 9 Pt, and to N of the species; its own record has a doubt; its sort is unchecked against measurements", "r²SCAN": 0.36, "RPBE": 0.29, "PBEsol": 0.29}, {"member": "Ti", "note": "4f7/2 of surface Pt bonded to 9 Pt, and to N of the species; its own record has a doubt; its sort is unchecked against measurements", "r²SCAN": 0.15, "RPBE": 0.1, "PBEsol": 0.1}], "agreement": {"margin": 0.1, "all methods": {"on_each_member's_sign": {"agree": 1, "disagree": 0, "too_close_to_tell": 1}, "on_each_pair's_order": {"agree": 1, "disagree": 0}}, "RPBE against r²SCAN": {"on_each_member's_sign": {"agree": 1, "disagree": 0, "too_close_to_tell": 1}, "on_each_pair's_order": {"agree": 1, "disagree": 0}, "mean_difference": -0.06, "mean_absolute_difference_as_percent_of_the_mean_size": 23.5, "mean_absolute_difference_in_changes_between_members_as_percent_of_their_mean_size": 9.5}, "PBEsol against r²SCAN": {"on_each_member's_sign": {"agree": 1, "disagree": 0, "too_close_to_tell": 1}, "on_each_pair's_order": {"agree": 1, "disagree": 0}, "mean_difference": -0.06, "mean_absolute_difference_as_percent_of_the_mean_size": 23.5, "mean_absolute_difference_in_changes_between_members_as_percent_of_their_mean_size": 9.5}}}]}